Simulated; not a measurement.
{"formula": "Mg3CdSe4", "space_group": "P-43m", "property": "surface energy and band edges", "of": {"face": "(2 1 0)", "terminations": ["Cd (out of MgCd), with half a plane of Se at 0.68 Å and 2 Mg at 1.33 Å beneath it as cut", "half a plane of Se, with Mg (out of MgCd) at 0.62 Å, 2 Se at 1.28 Å and 2 Mg at 1.96 Å beneath it as cut"]}, "method": {"name": "r²SCAN+rVV10 on a slab", "program": "dft"}, "notes": ["The cut isn't flat, but goes round some atoms.", "The cut breaks 6.3 Mg–Se (2.57 Å) and 3.8 Cd–Se (2.64 Å) bonds per nm², for the two new faces together.", "The slab's two sides differ, so its energy and stress are their means, and any pair of numbers is in the order of the terminations.", "The slab is bare and stoichiometric. A learned potential (PET-OMat) chose its cut.", "The remaining notes are on the crystal's structure and ground state.", "The gap in r²SCAN+rVV10 is typically 20 to 30% too narrow, by our tests."], "caution": "Some of these results are doubtful; see the notes after them.", "structure": {"cell": {"a": 5.97}, "sites": [["Mg", "3c", 0, 0.5, 0.5], ["Cd", "1a", 0, 0, 0], ["Se", "4e", 0.2556, 0.2556, 0.2556]], "relaxed_in": "r²SCAN+rVV10", "starting_structure": "a calculated one, made by putting other elements into a structure from the Materials Project or the Crystallography Open Database and relaxing it with the learned potential PET-OMat", "slab": {"atoms": 48, "thickness_A": 16.0, "surface_cell": {"a": 5.97, "b": 13.35, "gamma": 90.0}}}, "values": {"mean_surface_energy_J_per_m2": null, "ionisation_energy_eV": null, "electron_affinity_eV": null}, "ground_state": {"method": "r²SCAN+rVV10", "program": "dft", "energy_above_hull_meV_per_atom": 19, "magnetic_order": "none"}, "notes_on_the_results": {"notes": ["As cut, the slab has an electric field inside, from a polar cut or from charge that passes between its sides, and it wasn't relaxed. Another termination of this face needn't have one. Such a field tilts a slab's levels, and makes its energy depend on its thickness. So its figures are unreliable, and none is given as a value."], "on_the_method": {"known_error": "None applies, since it gives no value."}}, "run_times": {"this_property": ["The learned potential PET-OMat, first guess at the structure, which DFT may not use (8 atoms): 9 s on 4 vCPUs (AMD EPYC).", "The learned potential PET-OMat, screening and relaxations of candidate slabs, 3 runs (at most 128 atoms): from 3.4 min (1 face) to 3.7 min (9 faces) on 16 vCPUs (AMD EPYC), summing to 11 min.", "r²SCAN+rVV10 single point, 11 runs (cell with vacuum): from 18 s (32 atoms, 16 k-points) to 3.3 min (48 atoms, 50 k-points) on 16 vCPUs (AMD EPYC), summing to 11 min.", "r²SCAN+rVV10 single point, 9 runs: from 9 s (8 atoms, 80 k-points) to 55 s (8 atoms, 1,250 k-points) on 4 vCPUs, summing to 3.5 min.", "r²SCAN+rVV10 relaxation in a fixed cell (24 atoms, 6 k-points, cell with vacuum, 5 steps): 71 s on 4 vCPUs (Intel Xeon 6975P-C).", "r²SCAN+rVV10 relaxation in a fixed cell, 7 runs (cell with vacuum): from 18 s (24 atoms, 9 k-points, 4 steps) to 5.7 min (96 atoms, 4 k-points, 14 steps) on 16 vCPUs (AMD EPYC), summing to 13 min.", "r²SCAN+rVV10 single point with band energies, 4 runs (cell with vacuum): from 38 s (32 atoms, 16 k-points, bands at 20 k-points) to 5.2 min (96 atoms, 4 k-points, bands at 12 k-points) on 16 vCPUs (AMD EPYC), summing to 12 min.", "r²SCAN+rVV10 single point with band energies, 2 runs (8 atoms, bands at 1 k-point): 7 s (32 k-points) and 10 s (54 k-points) on 4 vCPUs (AMD EPYC).", "HSE06 single point (8 atoms, 54 k-points): 16 s on 16 vCPUs (AMD EPYC).", "HSE06 single point, 2 runs (24 atoms, cell with vacuum): 5.3 min (9 k-points) and 8.6 min (6 k-points) on 16 vCPUs (AMD EPYC).", "HSE06 single point, 2 runs (64 atoms, 2 k-points, cell with vacuum): 12 to 45 min each on 32 vCPUs.", "Together these used 47 vCPU-hours.", "These runs were for 5 cuts of its faces together."]}}